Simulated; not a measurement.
{"formula": "Bi2W2O9", "space_group": "Pbcn", "property": "point defect", "of": {"defect": "Nb on W's site"}, "method": {"name": "HSE06 supercell at one k-point, with the atoms held where r²SCAN left them after a search in PBEsol, and corrected for its size", "program": "VASP 6.6.1, with our DFT code for the band gap and the permittivities, and pydefect 0.10.1 for the correction", "known_error": "Only two deep acceptors' levels were checked, which were 0.06 and 0.13 eV deeper than measured."}, "notes": ["Charges from +3 to −1 were calculated, in a supercell of 208 atoms whose images lie 10.9 Å apart. There, at one mean-value k-point, away from Γ, VASP relaxed 15 defect structures with PBEsol, and then, with r²SCAN, the best at each charge that the defect held. A relaxation stops, often at its first step in the second functional, once it is predicted to gain under 4 meV more in the first or 8 meV in the second, and that gain is counted. One that runs out of steps may have up to 50 meV left. The size correction (after Kumagai and Oba) uses a static permittivity of 31 to 56 by axis.", "Where Nb has a partly filled d or f shell, its levels are less sure, since its structures and spins come from semilocal functionals, and a hybrid too can misplace such a shell.", "Only the nearest neighbours are listed, so longer bonds may be left out.", "In such a compound of Bi and W, HSE06's gap may be too wide as well as too narrow, and the levels' depths err with it."], "caution": "Some of these results are doubtful; see the notes after them.", "values": {"host_band_gap_eV": 3.57, "stable_charges": null, "transition_levels": [{"charges": "+2/-1", "above_valence_band_eV": null, "below_conduction_band_eV": null}]}, "structure": {"cell": {"a": 23.837, "b": 5.437, "c": 5.458}, "sites": [["Bi", "8d", 0.1963, 0.2282, 0.134], ["W", "8d", 0.0764, 0.2543, 0.6666], ["O", "4c", 0, 0.6911, 0.25], ["O", "8d", 0.0655, 0.0423, 0.4256], ["O", "8d", 0.0879, 0.4695, 0.9937], ["O", "8d", 0.1514, 0.1809, 0.7269], ["O", "8d", 0.2498, 0.0121, 0.414]], "relaxed_in": "r²SCAN", "starting_structure": "a measured one from the Crystallography Open Database"}, "ground_state": {"method": "r²SCAN", "program": "our DFT code", "energy_above_hull_meV_per_atom": 0, "magnetic_order": "none"}, "notes_on_the_results": {"notes": ["VASP then ran HSE06 on three of the defect's structures and on the perfect cell, with the atoms held. Those are the states that were stable in r²SCAN or might become so, with any other spin that lay lowest in PBEsol but that neither of the two could hold, and the hybrid hasn't tested any other charge. The valence-band top is the perfect cell's highest level, moved by r²SCAN's step from its k-point to the true top, and the gap of 3.6 eV is HSE06's by our DFT code. These values leave out spin–orbit coupling, which narrows the ground state's gap by 0.09 eV.", "The study in r²SCAN has these doubts. The closed shell at a charge of +1 came out unstable beside a stable open one, from whose structure it wasn't started. So a lower form or spin of it may have been missed, and its energy and levels aren't settled. A charge of 0 may be stable too, since there is only a bound on its energy. The hybrid ran only on its structures, so a level beside a charge of +1 isn't settled here either.", "As the Fermi level rises through the gap, the defect's charge seems to go from +2 to −1. (+2/−1) isn't settled: at a charge of 0, the search for a trapped hole found only one that has at most a quarter of its orbital on any one atom, and whose depth this method can't give. Such a carrier can still be a small polaron that one atom shares with its neighbours. By r²SCAN or r²SCAN+rVV10, with the self-interaction taken out, most that we examined had over two thirds of their orbital on seven atoms. Whatever that state's energy, the charges +1 and −1 cross 0.49 eV above the valence-band top and 3.08 eV below the conduction-band bottom, so the acceptor level is at least that deep. The charge of +2 may not be stable at all, since the state at a charge of 0 may lie lower.", "Counting from the valence-band top, the study from r²SCAN's energies, in the same gap, has (+2/−1) unsettled at 0.55 eV. Not all of that study's levels are settled.", "At a charge of −1, it has 6 O at 1.84 to 2.23 Å, where W had 6 O at 1.77 to 2.16 Å. At a charge of +2, with one unpaired electron and 90% of the atoms' spin on two O, it has 6 O at 1.89 to 2.24 Å, where W had 5 O at 1.77 to 2.15 Å, and lies 0.6 Å off the site, and one O atom has moved 1.1 Å off its site, and two O have formed a bond of 1.35 Å.", "At a charge of +2, HSE06 leaves a force of 1.1 eV/Å, net of any in the perfect cell, on an atom, so that state might gain up to some tenths of an eV by relaxing.", "These further numbers aren't settled. By HSE06's own states, at +2, +1 and −1, (+2/−1) lies 0.66 eV above the valence-band top.", "The remaining notes are on the crystal's structure and ground state.", "Without spin–orbit coupling, a wide gap in r²SCAN of an oxide of Bi is typically within about 10% of the measured edge of absorption."]}, "run_times": {"this_property": ["Our DFT code, r²SCAN single point (52 atoms, 18 k-points): 34 s on 4 vCPUs (AMD EPYC).", "Our DFT code, HSE06 single point with band energies (52 atoms, 18 k-points, bands at 4 k-points): 5.3 min on 32 vCPUs (AMD EPYC).", "Our DFT code, r²SCAN single point with band energies (52 atoms, 30 k-points, bands at 4 k-points): 18 s on 16 vCPUs (AMD EPYC).", "Our DFT code, r²SCAN DFPT Γ-point phonons, permittivity and Born charges with their ground state (52 atoms, 24 k-points, further k-points of its own for the field's response): 6.8 min on 16 vCPUs (AMD EPYC).", "pydefect, finite-size charge corrections, 28 runs: 2 to 17 s each on 4 vCPUs, summing to 2.2 min.", "Its runs, timed or not, include those on the perfect crystal, and the semilocal search for the defect's structures."]}}